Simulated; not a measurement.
{"formula": "CuSbAs2", "space_group": "I-42d", "property": "a calculation that gave no result", "of": {"calculation": "a search for hops in a learned potential", "settings": {"ion": "As", "by": "vacancy"}}, "method": {"name": "a search for hops in a learned potential, for the crystal as relaxed in r²SCAN+rVV10", "program": "UPET 0.3.1, and the DFT code"}, "structure": {"cell": {"a": 5.745, "c": 11.568}, "sites": [["Cu", "4a", 0, 0, 0], ["Sb", "4b", 0, 0, 0.5], ["As", "8d", 0.2059, 0.25, 0.125]], "relaxed_in": "r²SCAN+rVV10", "starting_structure": "a calculated one from the Alexandria database"}, "ground_state": {"method": "r²SCAN+rVV10", "program": "dft", "energy_above_hull_meV_per_atom": 67, "magnetic_order": "none"}, "notes_on_the_results": {"notes": ["No barrier is given for As by vacancies, since the lowest path that was found between As's own sites needs a hop of 3.72 Å, while Cu's lie 2.36 Å from them, so that a cycle of jumps through those, which isn't tried, may be lower. So DFT had no sound path to calculate. The search ran in the learned potential PET-MAD, in a supercell of 64 atoms that repeats every 11.5 Å, with the crystal's lattice held. The vacancy and its saddles were then relaxed again in a cell of 320 atoms (21.5 Å), whose energies are given. Energies are counted from the vacancy's lowest form. The lowest hops are one of 3.72 Å in the ab plane, with its saddle at 0.54 eV; one of 3.91 Å, at 0.91 eV. Of 4 candidate hops, 2 were followed to a saddle. As the potential relaxes them, without DFT, the hops that it followed to a saddle cross the crystal along a, or along a like direction in a separate row at 0.54 eV, which fails a check and may be far off. That figure doesn't count as a value. Every barrier, place, length and energy here, but the perfect crystal's, comes from structures that the learned potential relaxed and DFT didn't. Within one search, any second potential only recalculates the energies, with no atom moved, and its figures aren't given here."]}, "run_times": {"this_calculation": ["The learned potential PET-MAD, relaxations and nudged elastic bands for a vacancy's hops, then single points of the smaller cell in PET-OMat (63 atoms, at least 2 paths, minima and saddles relaxed again with 319 atoms): 7.3 min on 16 vCPUs (AMD EPYC)."]}}